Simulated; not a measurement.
{"formula": "CaMg2Ag2Sn2", "space_group": "R-3m", "property": "surface energy and work function", "of": {"face": "(0 1 -1 2)", "termination": "half a plane of Ca, with Ag at 0.48 Å beneath it as cut"}, "method": {"name": "r²SCAN on a slab", "program": "dft", "known_error": "In our r²SCAN tests, work functions were 0.2 eV too low on average and up to 0.7 (37 faces of 16 crystals), and five elements' mean surface energies within 21% of measurement; compounds' are untested."}, "notes": ["The surface stress is rough: in our test on one face of a metal, it went from 0.8 to 1.9 N/m with the mesh and the thickness.", "The cut leaves half of one plane on each side, and a face that ends in a whole plane can have very different values.", "The cut breaks 9.6 Mg–Ag (2.84 Å), 7.2 Ca–Ag (3.80 Å), 7.2 Ca–Sn (3.33 Å), 4.8 Ag–Sn (2.81 Å), 4.8 Mg–Sn (3.12 Å), 2.4 Ag–Ag (3.15 Å), 2.4 Ca–Mg (3.48 Å) and 2.4 Mg–Mg (3.10 Å) bonds per nm², for the two new faces together.", "The slab is bare and stoichiometric. A learned potential (PET-OMat) chose its cut and starting positions, from which r²SCAN relaxed it, with its middle held. A reconstruction may have been missed, and no other thickness was tried.", "The values leave out spin–orbit coupling."], "values": {"surface_energy_J_per_m2": 0.88, "work_function_eV": 3.31, "tensile_surface_stress_averaged_over_directions_N_per_m": -0.2, "outer_atoms_move_out_from_slab_middle_A": {"Ca": -0.62}}, "structure": {"cell": {"a": 4.696, "c": 25.384}, "sites": [["Ca", "3a", 0, 0, 0], ["Mg", "6c", 0, 0, 0.1373], ["Ag", "6c", 0, 0, 0.4379], ["Sn", "6c", 0, 0, 0.2572]], "relaxed_in": "r²SCAN", "starting_structure": "a calculated one from the Alexandria database", "slab": {"atoms": 56, "thickness_A": 15.5, "surface_cell": {"a": 4.7, "b": 17.77, "gamma": 90.0}}}, "ground_state": {"method": "r²SCAN", "program": "dft", "energy_above_hull_meV_per_atom": 15, "magnetic_order": "none"}, "notes_on_the_results": {"notes": ["Another cut of this face gives 0.91 J/m², as the mean of its two sides."]}, "run_times": {"this_property": ["The learned potential PET-OMat, first guess at the structure, which DFT may not use (7 atoms): 8 s on 4 vCPUs (AMD EPYC).", "The learned potential PET-OMat, screening and relaxations of candidate slabs, 3 runs (at most 112 atoms): from 71 s (1 face) to 8.2 min (14 faces) on 16 vCPUs, summing to 11 min.", "r²SCAN relaxation in a fixed cell, 6 runs (cell with vacuum): from 18 s (14 atoms, 64 k-points, 5 steps) to 3.2 min (56 atoms, 20 k-points, 6 steps) on 16 vCPUs, summing to 12 min.", "r²SCAN single point, 2 runs: 43 s (14 atoms, 144 k-points, cell with vacuum) and 46 s (7 atoms, 1,152 k-points) on 4 vCPUs (Intel Xeon).", "r²SCAN single point, 10 runs: from 39 s (7 atoms, 1,428 k-points) to 3.9 min (56 atoms, 42 k-points, cell with vacuum) on 16 vCPUs, summing to 19 min.", "Together these used 11 vCPU-hours.", "These runs were for 6 cuts of its faces together."]}}